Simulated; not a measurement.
{"formula": "Sr(BF4)2", "space_group": "P-3m1", "property": "infrared spectrum", "method": {"name": "r²SCAN+rVV10, from the harmonic vibrations at Γ and the Born charges, with the response to a field in r²SCAN", "program": "dft", "known_error": "In our tests of r²SCAN on 200 measured infrared and Raman lines of 41 crystals, half of the frequencies were within 1.6% and nine in ten within 7%, soft ones worst, but no intensity was compared with a measurement."}, "notes": ["By symmetry, the optical modes are 4A1g + 5Eg, seen in Raman spectra alone; 4A2u + 5Eu, seen in infrared spectra alone; and A1u + A2g, seen in neither.", "Only a few kinds of bond are examined in naming a mode's motion, so it may also stretch others.", "The lines are at their harmonic, transverse frequencies. Stability away from Γ wasn't calculated. Intensities are areas, averaged over directions and for a mole of the formula as it's written. A relative one has the largest as 100, and is null where symmetry forbids the line. Brackets give the direction of the field that is absorbed. Only the main shares of the kinetic energy are given.", "The remaining notes are on the crystal's structure and ground state.", "The gap of a halide in r²SCAN+rVV10 is typically 25 to 35% too narrow, by our tests."], "caution": "The crystal's structure or ground state is in some doubt; see the notes after the results.", "structure": {"cell": {"a": 5.799, "c": 4.705}, "sites": [["Sr", "1a", 0, 0, 0], ["B", "2d", "1/3", "2/3", 0.3863], ["F", "2d", "1/3", "2/3", 0.6772], ["F", "6i", 0.2019, 0.7981, 0.2799]], "relaxed_in": "r²SCAN+rVV10", "starting_structure": "a calculated one from the Alexandria database"}, "values": {"infrared_active_lines": 9, "strongest_line_cm-1": 993, "its_intensity_km_per_mol": 3018, "total_intensity_km_per_mol": 4739, "highest_polar_longitudinal_frequency_cm-1": 1248, "lines": [{"frequency_cm-1": 73, "symmetry": "Eg", "relative_intensity": null, "raman_active": true, "kinetic_energy": "F 100%", "motion": "turns BF₄ groups"}, {"frequency_cm-1": 88, "symmetry": "A2g", "relative_intensity": null, "raman_active": false, "kinetic_energy": "F 100%", "motion": "turns BF₄ groups"}, {"frequency_cm-1": 121, "symmetry": "Eu (⊥ c)", "relative_intensity": 0, "raman_active": false, "kinetic_energy": "F 92%", "motion": "turns BF₄ groups"}, {"frequency_cm-1": 131, "symmetry": "A1g", "relative_intensity": null, "raman_active": true, "kinetic_energy": "F 88%", "motion": "shifts BF₄ groups"}, {"frequency_cm-1": 132, "symmetry": "A1u", "relative_intensity": null, "raman_active": false, "kinetic_energy": "F 100%", "motion": "turns BF₄ groups"}, {"frequency_cm-1": 151, "symmetry": "A2u (∥ c)", "relative_intensity": 4, "raman_active": false, "kinetic_energy": "Sr 66%, F 31%"}, {"frequency_cm-1": 163, "symmetry": "Eg", "relative_intensity": null, "raman_active": true, "kinetic_energy": "F 89%", "motion": "shifts BF₄ groups"}, {"frequency_cm-1": 166, "symmetry": "Eu (⊥ c)", "relative_intensity": 9, "raman_active": false, "kinetic_energy": "Sr 57%, F 41%"}, {"frequency_cm-1": 332, "symmetry": "Eg", "relative_intensity": null, "raman_active": true, "kinetic_energy": "F 100%", "motion": "bends BF₄ groups"}, {"frequency_cm-1": 364, "symmetry": "Eu (⊥ c)", "relative_intensity": 0, "raman_active": false, "kinetic_energy": "F 100%", "motion": "bends BF₄ groups"}, {"frequency_cm-1": 504, "symmetry": "A2u (∥ c)", "relative_intensity": 0, "raman_active": false, "kinetic_energy": "F 89%", "motion": "bends BF₄ groups"}, {"frequency_cm-1": 513, "symmetry": "A1g", "relative_intensity": null, "raman_active": true, "kinetic_energy": "F 90%", "motion": "bends BF₄ groups"}, {"frequency_cm-1": 527, "symmetry": "Eu (⊥ c)", "relative_intensity": 0, "raman_active": false, "kinetic_energy": "F 90%", "motion": "bends BF₄ groups"}, {"frequency_cm-1": 545, "symmetry": "Eg", "relative_intensity": null, "raman_active": true, "kinetic_energy": "F 93%", "motion": "bends BF₄ groups"}, {"frequency_cm-1": 785, "symmetry": "A2u (∥ c)", "relative_intensity": 2, "raman_active": false, "kinetic_energy": "F 99%", "motion": "stretches B–F symmetrically"}, {"frequency_cm-1": 794, "symmetry": "A1g", "relative_intensity": null, "raman_active": true, "kinetic_energy": "F 99%", "motion": "stretches B–F symmetrically"}, {"frequency_cm-1": 993, "symmetry": "Eu (⊥ c)", "relative_intensity": 100, "raman_active": false, "kinetic_energy": "B 81%, F 19%", "motion": "stretches B–F antisymmetrically"}, {"frequency_cm-1": 997, "symmetry": "Eg", "relative_intensity": null, "raman_active": true, "kinetic_energy": "B 82%, F 18%", "motion": "stretches B–F antisymmetrically"}, {"frequency_cm-1": 1114, "symmetry": "A1g", "relative_intensity": null, "raman_active": true, "kinetic_energy": "B 77%, F 23%", "motion": "stretches B–F antisymmetrically"}, {"frequency_cm-1": 1144, "symmetry": "A2u (∥ c)", "relative_intensity": 41, "raman_active": false, "kinetic_energy": "B 78%, F 22%", "motion": "stretches B–F antisymmetrically"}]}, "ground_state": {"method": "r²SCAN+rVV10", "program": "dft", "energy_above_hull_meV_per_atom": 42, "magnetic_order": "none"}, "notes_on_the_results": {"notes": ["The Born charges, as means over directions and each element's atoms, are 2.54 for Sr, 2.43 for B and −0.92 for F. A line's dipole needn't follow from the mean Born charges, since their principal values run from −1.69 to −0.58 for F.", "The remaining notes are on the crystal's structure and ground state.", "The crystal's relaxation moved far from the starting structure.", "The crystal lies 42 meV per atom above another structure of this formula, one built by analogy with a form of BaB₂F₈, in space group C2/m.", "Another structure of this formula, in space group Pbca, lies 38 meV per atom below the crystal."]}, "run_times": {"this_property": ["r²SCAN+rVV10 finite-difference Γ-point phonons with their ground state (11 atoms, 80 k-points): 18 s on 16 vCPUs (AMD EPYC).", "r²SCAN DFPT permittivity and Born charges with their ground state (11 atoms, 80 k-points, further k-points of its own for the field's response): 11 s on 16 vCPUs (Intel Xeon).", "Together these used 7.7 vCPU-minutes."]}}